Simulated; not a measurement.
{"formula": "Ca2IrSi2", "space_group": "C2/m", "property": "Bader charges", "method": {"name": "r²SCAN, with Bader's analysis of the density", "program": "our DFT code", "known_error": "In our tests on over 100 crystals, our DFT code's and VASP's mean charges of an element differed by 0.01 e in the median, and by about 0.3 e at most, in perchlorates, where our DFT code's match a calculation with all the electrons."}, "notes": ["Sites are numbered by element in the order of the structure's list, and are given only where an element's atoms differ by 0.05 e or more.", "A Bader charge is not an oxidation state: in a salt it's usually smaller, and in an alloy it also counts how the atoms share the space.", "Our own script averages the atoms' charges, and gives any maximum of the density on a bond between two like atoms of a non-metal or metalloid to those atoms.", "Electrons between the atoms, as in an electride, count as an atom's unless the density has a maximum there.", "The values leave out spin–orbit coupling."], "values": {"mean_charges_e": {"Ca": 1.34, "Ir": -1.85, "Si": -0.42}, "charges_of_unlike_sites_e": {"Si1": 0.31, "Si2": -1.14}, "mean_basin_volumes_Å3": {"Ca": 14.0, "Ir": 27.3, "Si": 23.5}}, "structure": {"cell": {"a": 10.921, "b": 4.253, "c": 10.206, "beta": 120.22}, "sites": [["Ca", "4i", 0.0096, 0, 0.1785], ["Ca", "4i", 0.1858, 0, 0.6065], ["Ir", "4i", 0.2747, 0, 0.1255], ["Si", "4i", 0.3447, 0, 0.9385], ["Si", "4i", 0.4986, 0, 0.3777]], "relaxed_in": "r²SCAN", "starting_structure": "a calculated one from the Open Quantum Materials Database"}, "ground_state": {"method": "r²SCAN", "program": "our DFT code", "energy_above_hull_meV_per_atom": 25, "magnetic_order": "none"}, "run_times": {"this_property": ["Our DFT code, r²SCAN single point with Bader charges (10 atoms, 480 k-points): 11 s on 16 vCPUs (AMD EPYC)."]}}